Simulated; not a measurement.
{"material": "β-Al₁.₅In₀.₅O₃/β-Al₀.₂₅Ga₁.₇₅O₃ on β-Ga₂O₃(010)", "family": "junctions of β-Ga₂O₃'s alloys", "design": {"substrate": "beta-Ga2O3", "face": "010", "first": "beta-Al1.5In0.5O3", "second": "beta-Al0.25Ga1.75O3"}, "junction": "β-Al₁.₅In₀.₅O₃/β-Al₀.₂₅Ga₁.₇₅O₃ on β-Ga₂O₃(010)", "structure": "β-gallia", "substrate": "β-Ga₂O₃", "face": "(010)", "method": {"program": "dft", "version": "0.2.0 for most permittivities and relaxations of superlattices", "settings": "PAW at 520 eV. Each layer is relaxed in r²SCAN as a strained bulk crystal. Its band edges are those of a dielectric-dependent hybrid, which is PBE0 with its share of exact exchange set once to the inverse of the layer's electronic permittivity in r²SCAN. r²SCAN adds the shifts from a finer k-mesh and from spin–orbit coupling. The potentials at the atoms of an r²SCAN superlattice line up the two layers, whose middles are held while the interfaces relax, and the barriers are the mean of its two interfaces'."}, "check_against_measurements": {"summary": "The barrier for electrons was compared with 10 measured junctions of β-(Al,Ga)₂O₃ on β-Ga₂O₃ (Bhuiyan et al., 2020, 2021 and 2023; Wakabayashi et al., 2018), each a valence offset from photoemission plus measured gaps, with up to 52% Al, which was rounded to eighths. Its mean error was 0.07 eV in a value and 0.12 eV in a change between two junctions, but nine of the ten come from one laboratory and are uncertain by 0.15 to 0.2 eV, and four are on (100), which isn't offered here since its calculated value depends by up to 0.2 eV on where the alloy's cell is cut. The barrier for holes, on which the type of alignment rests, failed its check, and the face's effect, alloys with In or more Al, other substrates and the gaps are unchecked.", "properties": {"barrier for electrons": {"bar": "met", "least_change_taken_as_resolved": "0.2 eV"}}, "failed": {"barrier for holes": "an error in a change of 0.133 eV, against a bar of 0.06 and 0.125 for predicting no change"}}, "warnings": "An alloy is one small ordered cell, the interfaces are undoped, and the atoms don't vibrate. Whether a layer could be grown, or would relax its strain, separate or take another structure, is untested.", "definitions": "The barrier for electrons is the second layer's conduction edge less the first's, and that for holes is the first's valence edge less the second's. Of the four methods, the last is the result, and the only one that the check against measurements speaks of. The substrate only sets the lattice in the plane. Strain is positive under tension, against a lattice that in an alloy is interpolated linearly between calculated ones.", "barriers_from_the_first_layer_into_the_second_eV": {"r²SCAN": {"electrons": -0.56, "holes": 0.046}, "HSE06": {"electrons": -0.446, "holes": 0.014}, "dielectric-dependent hybrid": {"electrons": -0.579, "holes": -0.259}, "that hybrid with spin–orbit coupling": {"electrons": -0.58, "holes": -0.259}}, "calculated_alignment": "straddling (type I)", "layers": [{"material": "β-Al₁.₅In₀.₅O₃", "is_an_ordered_model_of_an_alloy": true, "strains_along_the_cell_vectors_in_the_plane_percent": [0.64, -0.24], "principal_strains_in_the_plane_percent": [-0.8, 0.88], "strain_along_the_growth_percent": 0.58, "mean_bonds_A": {"In–O": 2.139, "Al–O": 1.971, "Al–O in tetrahedra": 1.776}, "electronic_permittivity_r2scan": 3.22, "share_of_exact_exchange": 0.311, "orbitals_of_the_edges_r2scan": {"valence": {"O 2p": 0.969, "Al 3p": 0.02}, "conduction": {"O 2s": 0.283, "O 2p": 0.092, "In 5s": 0.316, "In 5p": 0.021, "Al 3s": 0.28, "Al 3p": 0.008}}, "gap_eV": {"r²SCAN": 3.667, "HSE06": 4.723, "dielectric-dependent hybrid": 6.077, "that hybrid with spin–orbit coupling": 6.079}, "structure_before_relaxing_A": {"symbols": ["O", "O", "O", "O", "O", "O", "O", "O", "O", "O", "O", "O", "In", "In", "Al", "Al", "Al", "Al", "Al", "Al"], "cell": [[5.809, 0.0, 0.0], [-2.925066, 11.899769, 0.0], [0.0, 0.0, 3.034343]], "positions": [[0.156354, 1.963462, 0.0], [2.764431, 2.05866, 0.0], [0.04208, 5.902285, 0.0], [2.841854, 5.997484, 0.0], [0.119503, 9.841109, 0.0], [2.72758, 9.936307, 0.0], [4.304387, 0.047599, 1.517172], [1.582036, 3.891225, 1.517172], [4.190113, 3.986423, 1.517172], [-1.306179, 7.913346, 1.517172], [1.301898, 8.008545, 1.517172], [-1.420453, 11.85217, 1.517172], [2.990452, 4.045922, 0.0], [-0.106518, 7.853848, 0.0], [1.356015, 1.903963, 1.517172], [1.527919, 9.995806, 1.517172], [4.354899, 1.070979, 0.0], [-1.470965, 10.82879, 0.0], [-0.008432, 4.878905, 1.517172], [2.892366, 7.020864, 1.517172]]}, "structure_after_relaxing_A": {"symbols": ["O", "O", "O", "O", "O", "O", "O", "O", "O", "O", "O", "O", "In", "In", "Al", "Al", "Al", "Al", "Al", "Al"], "cell": [[5.809, 0.0, 0.0], [-2.925066, 11.899769, 0.0], [0.0, 0.0, 3.052527]], "positions": [[0.15338, 1.749455, 0.0], [2.728299, 1.857822, 0.0], [0.085904, 5.69569, 0.0], [2.79803, 6.204079, 0.0], [0.155635, 10.041948, 0.0], [2.730554, 10.150314, 0.0], [4.316944, 0.107835, 1.526264], [1.409403, 3.697843, 1.526264], [4.307347, 3.949836, 1.526264], [-1.423413, 7.949934, 1.526264], [1.474531, 8.201926, 1.526264], [-1.433009, 11.791934, 1.526264], [2.915668, 4.030594, 0.0], [-0.031733, 7.869175, 0.0], [1.305074, 1.728429, 1.526264], [1.57886, 10.17134, 1.526264], [4.338338, 1.009316, 0.0], [-1.454404, 10.890453, 0.0], [0.005141, 4.781101, 1.526264], [2.878793, 7.118669, 1.526264]]}}, {"material": "β-Al₀.₂₅Ga₁.₇₅O₃", "is_an_ordered_model_of_an_alloy": true, "strains_along_the_cell_vectors_in_the_plane_percent": [0.41, 0.46], "principal_strains_in_the_plane_percent": [0.41, 0.48], "strain_along_the_growth_percent": -0.43, "mean_bonds_A": {"Al–O": 1.945, "Ga–O": 1.997, "Ga–O in tetrahedra": 1.846}, "electronic_permittivity_r2scan": 3.67, "share_of_exact_exchange": 0.272, "orbitals_of_the_edges_r2scan": {"valence": {"O 2p": 0.985, "Ga 4p": 0.006, "Ga 3d": 0.006}, "conduction": {"O 2s": 0.312, "O 2p": 0.026, "Al 3s": 0.039, "Ga 4s": 0.607, "Ga 4p": 0.015}}, "gap_eV": {"r²SCAN": 3.154, "HSE06": 4.292, "dielectric-dependent hybrid": 5.239, "that hybrid with spin–orbit coupling": 5.24}, "structure_before_relaxing_A": {"symbols": ["O", "O", "O", "O", "O", "O", "O", "O", "O", "O", "O", "O", "Al", "Ga", "Ga", "Ga", "Ga", "Ga", "Ga", "Ga"], "cell": [[5.809, 0.0, 0.0], [-2.925066, 11.899769, 0.0], [0.0, 0.0, 3.014985]], "positions": [[0.156354, 1.963462, 0.0], [2.764431, 2.05866, 0.0], [0.04208, 5.902285, 0.0], [2.841854, 5.997484, 0.0], [0.119503, 9.841109, 0.0], [2.72758, 9.936307, 0.0], [4.304387, 0.047599, 1.507493], [1.582036, 3.891225, 1.507493], [4.190113, 3.986423, 1.507493], [-1.306179, 7.913346, 1.507493], [1.301898, 8.008545, 1.507493], [-1.420453, 11.85217, 1.507493], [2.990452, 4.045922, 0.0], [-0.106518, 7.853848, 0.0], [1.356015, 1.903963, 1.507493], [1.527919, 9.995806, 1.507493], [4.354899, 1.070979, 0.0], [-1.470965, 10.82879, 0.0], [-0.008432, 4.878905, 1.507493], [2.892366, 7.020864, 1.507493]]}, "structure_after_relaxing_A": {"symbols": ["O", "O", "O", "O", "O", "O", "O", "O", "O", "O", "O", "O", "Al", "Ga", "Ga", "Ga", "Ga", "Ga", "Ga", "Ga"], "cell": [[5.809, 0.0, 0.0], [-2.925066, 11.899769, 0.0], [0.0, 0.0, 3.009877]], "positions": [[0.160487, 1.993425, 0.0], [2.79136, 2.129432, 0.0], [0.03143, 5.880489, 0.0], [2.842587, 5.92308, 0.0], [0.115785, 9.829417, 0.0], [2.735962, 9.956781, 0.0], [4.311138, 0.058715, 1.504938], [1.615019, 3.909708, 1.504938], [4.132336, 4.01775, 1.504938], [-1.324289, 7.877501, 1.504938], [1.308981, 7.993755, 1.504938], [-1.411767, 11.883042, 1.504938], [2.973799, 4.062206, 0.0], [-0.103024, 7.811971, 0.0], [1.385064, 1.917858, 1.504938], [1.520453, 10.008525, 1.504938], [4.359147, 1.108296, 0.0], [-1.46156, 10.830242, 0.0], [-0.025392, 4.829126, 1.504938], [2.881826, 6.976373, 1.504938]]}}], "superlattice": {"thicknesses_A": {"β-Al₀.₂₅Ga₁.₇₅O₃": 10.5, "β-Al₁.₅In₀.₅O₃": 10.7}, "atoms_held": [2, 5, 9, 12, 16, 19, 22, 25, 29, 32, 36, 39, 44, 47, 50, 53, 58, 61, 64, 67, 71, 74, 78, 81, 85, 88, 93, 96, 100, 103, 107, 110, 113, 116, 121, 124, 127, 130, 135, 138], "structure_before_relaxing_A": {"symbols": ["O", "O", "O", "O", "O", "O", "O", "O", "O", "O", "O", "O", "O", "O", "O", "O", "O", "O", "O", "O", "O", "O", "O", "O", "O", "O", "O", "O", "O", "O", "O", "O", "O", "O", "O", "O", "O", "O", "O", "O", "O", "O", "Al", "Al", "Al", "Al", "Ga", "Ga", "Ga", "Ga", "Ga", "Ga", "Ga", "Ga", "Ga", "Ga", "Ga", "Ga", "Ga", "Ga", "Ga", "Ga", "Ga", "Ga", "Ga", "Ga", "Ga", "Ga", "Ga", "Ga", "O", "O", "O", "O", "O", "O", "O", "O", "O", "O", "O", "O", "O", "O", "O", "O", "O", "O", "O", "O", "O", "O", "O", "O", "O", "O", "O", "O", "O", "O", "O", "O", "O", "O", "O", "O", "O", "O", "O", "O", "O", "O", "In", "In", "In", "In", "In", "In", "In", "Al", "Al", "Al", "Al", "Al", "Al", "Al", "Al", "Al", "Al", "Al", "Al", "Al", "Al", "Al", "Al", "Al", "Al", "Al", "Al", "Al"], "cell": [[5.809, 0.0, 0.0], [-2.925066, 11.899769, 0.0], [0.0, 0.0, 21.218414]], "positions": [[0.160487, 1.993425, 0.0], [0.160487, 1.993425, 3.009877], [0.160487, 1.993425, 6.019754], [0.160487, 1.993425, 9.029631], [2.79136, 2.129432, 3.009877], [2.79136, 2.129432, 6.019754], [2.79136, 2.129432, 9.029631], [0.03143, 5.880489, 0.0], [0.03143, 5.880489, 3.009877], [0.03143, 5.880489, 6.019754], [0.03143, 5.880489, 9.029631], [2.842587, 5.92308, 3.009877], [2.842587, 5.92308, 6.019754], [2.842587, 5.92308, 9.029631], [0.115785, 9.829417, 0.0], [0.115785, 9.829417, 3.009877], [0.115785, 9.829417, 6.019754], [0.115785, 9.829417, 9.029631], [2.735962, 9.956781, 3.009877], [2.735962, 9.956781, 6.019754], [2.735962, 9.956781, 9.029631], [4.311138, 0.058715, 1.504938], [4.311138, 0.058715, 4.514815], [4.311138, 0.058715, 7.524692], [1.615019, 3.909708, 1.504938], [1.615019, 3.909708, 4.514815], [1.615019, 3.909708, 7.524692], [1.615019, 3.909708, 10.534569], [4.132336, 4.01775, 1.504938], [4.132336, 4.01775, 4.514815], [4.132336, 4.01775, 7.524692], [-1.324289, 7.877501, 1.504938], [-1.324289, 7.877501, 4.514815], [-1.324289, 7.877501, 7.524692], [-1.324289, 7.877501, 10.534569], [1.308981, 7.993755, 1.504938], [1.308981, 7.993755, 4.514815], [1.308981, 7.993755, 7.524692], [-1.411767, 11.883042, 1.504938], [-1.411767, 11.883042, 4.514815], [-1.411767, 11.883042, 7.524692], [-1.411767, 11.883042, 10.534569], [2.973799, 4.062206, 0.0], [2.973799, 4.062206, 3.009877], [2.973799, 4.062206, 6.019754], [2.973799, 4.062206, 9.029631], [-0.103024, 7.811971, 3.009877], [-0.103024, 7.811971, 6.019754], [-0.103024, 7.811971, 9.029631], [1.385064, 1.917858, 1.504938], [1.385064, 1.917858, 4.514815], [1.385064, 1.917858, 7.524692], [1.520453, 10.008525, 1.504938], [1.520453, 10.008525, 4.514815], [1.520453, 10.008525, 7.524692], [1.520453, 10.008525, 10.534569], [4.359147, 1.108296, 0.0], [4.359147, 1.108296, 3.009877], [4.359147, 1.108296, 6.019754], [4.359147, 1.108296, 9.029631], [-1.46156, 10.830242, 3.009877], [-1.46156, 10.830242, 6.019754], [-1.46156, 10.830242, 9.029631], [-0.025392, 4.829126, 1.504938], [-0.025392, 4.829126, 4.514815], [-0.025392, 4.829126, 7.524692], [2.881826, 6.976373, 1.504938], [2.881826, 6.976373, 4.514815], [2.881826, 6.976373, 7.524692], [2.881826, 6.976373, 10.534569], [0.15338, 1.749455, 12.060833], [0.15338, 1.749455, 15.11336], [0.15338, 1.749455, 18.165887], [2.728299, 1.857822, 12.060833], [2.728299, 1.857822, 15.11336], [2.728299, 1.857822, 18.165887], [2.728299, 1.857822, -0.0], [0.085904, 5.69569, 12.060833], [0.085904, 5.69569, 15.11336], [0.085904, 5.69569, 18.165887], [2.79803, 6.204079, 12.060833], [2.79803, 6.204079, 15.11336], [2.79803, 6.204079, 18.165887], [2.79803, 6.204079, -0.0], [0.155635, 10.041948, 12.060833], [0.155635, 10.041948, 15.11336], [0.155635, 10.041948, 18.165887], [2.730554, 10.150314, 12.060833], [2.730554, 10.150314, 15.11336], [2.730554, 10.150314, 18.165887], [2.730554, 10.150314, -0.0], [4.316944, 0.107835, 10.53457], [4.316944, 0.107835, 13.587097], [4.316944, 0.107835, 16.639624], [4.316944, 0.107835, 19.692151], [1.409403, 3.697843, 13.587097], [1.409403, 3.697843, 16.639624], [1.409403, 3.697843, 19.692151], [4.307347, 3.949836, 10.53457], [4.307347, 3.949836, 13.587097], [4.307347, 3.949836, 16.639624], [4.307347, 3.949836, 19.692151], [-1.423413, 7.949934, 13.587097], [-1.423413, 7.949934, 16.639624], [-1.423413, 7.949934, 19.692151], [1.474531, 8.201926, 10.53457], [1.474531, 8.201926, 13.587097], [1.474531, 8.201926, 16.639624], [1.474531, 8.201926, 19.692151], [-1.433009, 11.791934, 13.587097], [-1.433009, 11.791934, 16.639624], [-1.433009, 11.791934, 19.692151], [2.915668, 4.030594, 12.060833], [2.915668, 4.030594, 15.11336], [2.915668, 4.030594, 18.165887], [-0.031733, 7.869175, 12.060833], [-0.031733, 7.869175, 15.11336], [-0.031733, 7.869175, 18.165887], [-0.031733, 7.869175, -0.0], [1.305074, 1.728429, 10.53457], [1.305074, 1.728429, 13.587097], [1.305074, 1.728429, 16.639624], [1.305074, 1.728429, 19.692151], [1.57886, 10.17134, 13.587097], [1.57886, 10.17134, 16.639624], [1.57886, 10.17134, 19.692151], [4.338338, 1.009316, 12.060833], [4.338338, 1.009316, 15.11336], [4.338338, 1.009316, 18.165887], [-1.454404, 10.890453, 12.060833], [-1.454404, 10.890453, 15.11336], [-1.454404, 10.890453, 18.165887], [-1.454404, 10.890453, -0.0], [0.005141, 4.781101, 10.53457], [0.005141, 4.781101, 13.587097], [0.005141, 4.781101, 16.639624], [0.005141, 4.781101, 19.692151], [2.878793, 7.118669, 13.587097], [2.878793, 7.118669, 16.639624], [2.878793, 7.118669, 19.692151]]}, "structure_after_relaxing_A": {"symbols": ["O", "O", "O", "O", "O", "O", "O", "O", "O", "O", "O", "O", "O", "O", "O", "O", "O", "O", "O", "O", "O", "O", "O", "O", "O", "O", "O", "O", "O", "O", "O", "O", "O", "O", "O", "O", "O", "O", "O", "O", "O", "O", "Al", "Al", "Al", "Al", "Ga", "Ga", "Ga", "Ga", "Ga", "Ga", "Ga", "Ga", "Ga", "Ga", "Ga", "Ga", "Ga", "Ga", "Ga", "Ga", "Ga", "Ga", "Ga", "Ga", "Ga", "Ga", "Ga", "Ga", "O", "O", "O", "O", "O", "O", "O", "O", "O", "O", "O", "O", "O", "O", "O", "O", "O", "O", "O", "O", "O", "O", "O", "O", "O", "O", "O", "O", "O", "O", "O", "O", "O", "O", "O", "O", "O", "O", "O", "O", "O", "O", "In", "In", "In", "In", "In", "In", "In", "Al", "Al", "Al", "Al", "Al", "Al", "Al", "Al", "Al", "Al", "Al", "Al", "Al", "Al", "Al", "Al", "Al", "Al", "Al", "Al", "Al"], "cell": [[5.809, 0.0, 0.0], [-2.925066, 11.899769, 0.0], [0.0, 0.0, 21.218414]], "positions": [[0.198167, 1.885634, -0.08865], [0.173553, 1.980776, 2.983382], [0.160487, 1.993425, 6.019754], [0.210766, 1.886026, 9.099357], [2.786777, 2.115143, 3.004305], [2.79136, 2.129432, 6.019754], [2.772049, 2.090703, 9.070226], [0.052133, 5.744751, -0.069287], [0.029004, 5.869673, 2.987869], [0.03143, 5.880489, 6.019754], [0.05738, 5.876918, 9.087843], [2.812202, 5.893433, 3.021126], [2.842587, 5.92308, 6.019754], [2.817349, 5.899088, 9.034443], [0.133376, 10.00728, -0.083506], [0.126833, 9.842773, 3.003027], [0.115785, 9.829417, 6.019754], [0.128555, 9.865048, 9.020957], [2.734913, 10.011628, 3.003353], [2.735962, 9.956781, 6.019754], [2.733926, 10.018694, 9.047491], [4.312585, 0.094427, 1.484276], [4.311138, 0.058715, 4.514815], [4.315119, 0.080446, 7.536551], [1.609083, 3.877214, 1.491954], [1.615019, 3.909708, 4.514815], [1.60841, 3.897876, 7.521299], [1.493862, 3.802777, 10.423443], [4.103777, 4.014264, 1.524166], [4.132336, 4.01775, 4.514815], [4.140093, 4.015951, 7.494533], [-1.407442, 7.89614, 1.646183], [-1.324289, 7.877501, 4.514815], [-1.324945, 7.859157, 7.504451], [-1.364862, 7.941761, 10.385675], [1.369168, 8.044484, 1.581115], [1.308981, 7.993755, 4.514815], [1.31625, 7.997153, 7.516997], [-1.408511, 11.835424, 1.432358], [-1.411767, 11.883042, 4.514815], [-1.401658, 11.873664, 7.527119], [-1.416588, 11.860046, 10.606984], [2.939471, 4.022498, 0.043584], [2.960736, 4.037858, 3.029189], [2.973799, 4.062206, 6.019754], [2.960895, 4.016395, 8.961086], [-0.093359, 7.827661, 3.049717], [-0.103024, 7.811971, 6.019754], [-0.077974, 7.8452, 8.970228], [1.380817, 1.863855, 1.457936], [1.385064, 1.917858, 4.514815], [1.373635, 1.890519, 7.545653], [1.579255, 10.073739, 1.461698], [1.520453, 10.008525, 4.514815], [1.525867, 10.042124, 7.537403], [1.563523, 10.095442, 10.586768], [4.35478, 1.089085, -0.063358], [4.363687, 1.10784, 3.006631], [4.359147, 1.108296, 6.019754], [4.361905, 1.106164, 9.065157], [-1.44373, 10.844187, 2.988063], [-1.46156, 10.830242, 6.019754], [-1.447699, 10.858143, 9.063877], [-0.03737, 4.784236, 1.497456], [-0.025392, 4.829126, 4.514815], [-0.024801, 4.851329, 7.545556], [2.862851, 6.924935, 1.50931], [2.881826, 6.976373, 4.514815], [2.880394, 6.965494, 7.527891], [2.884821, 7.025, 10.488154], [0.160041, 1.824202, 12.074362], [0.15338, 1.749455, 15.11336], [0.15385, 1.805393, 18.161529], [2.746957, 1.901776, 12.050164], [2.728299, 1.857822, 15.11336], [2.739276, 1.883141, 18.168948], [2.764086, 2.076595, -0.060059], [0.037445, 5.646055, 12.051809], [0.085904, 5.69569, 15.11336], [0.031266, 5.643241, 18.188881], [2.809642, 6.177406, 12.1297], [2.79803, 6.204079, 15.11336], [2.772067, 6.185498, 18.13566], [2.808016, 5.962397, -0.08796], [0.13471, 10.004276, 12.115163], [0.155635, 10.041948, 15.11336], [0.152792, 10.015869, 18.163749], [2.76914, 10.096016, 12.129995], [2.730554, 10.150314, 15.11336], [2.740862, 10.138979, 18.148639], [2.766562, 10.100106, -0.092404], [4.313159, 0.106371, 10.603186], [4.322891, 0.106582, 13.587868], [4.316944, 0.107835, 16.639624], [4.319934, 0.073157, 19.623527], [1.434842, 3.707082, 13.573338], [1.409403, 3.697843, 16.639624], [1.488088, 3.772834, 19.790107], [4.242501, 4.012768, 10.320487], [4.311086, 3.914727, 13.574481], [4.307347, 3.949836, 16.639624], [4.207116, 3.981997, 19.890463], [-1.418278, 7.951217, 13.575937], [-1.423413, 7.949934, 16.639624], [-1.474276, 7.907373, 19.69929], [1.360558, 8.075219, 10.442711], [1.45354, 8.189041, 13.575576], [1.474531, 8.201926, 16.639624], [1.458745, 8.145203, 19.704753], [-1.427816, 11.821127, 13.60006], [-1.433009, 11.791934, 16.639624], [-1.415396, 11.847435, 19.66464], [2.968903, 4.059503, 11.990721], [2.915668, 4.030594, 15.11336], [2.944484, 4.052614, 18.21762], [-0.068454, 7.811879, 12.014822], [-0.031733, 7.869175, 15.11336], [-0.04916, 7.825251, 18.187493], [-0.101887, 7.847071, 0.030888], [1.364083, 1.826977, 10.586771], [1.314818, 1.764966, 13.607345], [1.305074, 1.728429, 16.639624], [1.363866, 1.809664, 19.649774], [1.561134, 10.150351, 13.608122], [1.57886, 10.17134, 16.639624], [1.568577, 10.123163, 19.645766], [4.357714, 1.048863, 12.094573], [4.338338, 1.009316, 15.11336], [4.35153, 1.029554, 18.144631], [-1.444924, 10.895312, 12.097704], [-1.454404, 10.890453, 15.11336], [-1.447275, 10.886586, 18.162438], [-1.448249, 10.895479, -0.067142], [-0.002576, 4.793775, 10.487111], [0.008473, 4.760056, 13.589471], [0.005141, 4.781101, 16.639624], [-0.025419, 4.728955, 19.725135], [2.874711, 7.134774, 13.608336], [2.878793, 7.118669, 16.639624], [2.847149, 7.02838, 19.696497]]}}, "run_times": ["r²SCAN relaxation of a strained layer in the DFT code, 2 runs (20 atoms): 20 to 64 s each on 16 vCPUs (AMD EPYC).", "r²SCAN bands and permittivity of a strained layer in the DFT code, 2 runs (20 atoms): 238 to 416 s each on 16 vCPUs (AMD EPYC).", "r²SCAN, HSE06, dielectric-dependent hybrid and spin–orbit levels of a strained layer in the DFT code, 2 runs (20 atoms): 62 to 196 s each on 16 vCPUs (AMD EPYC, Intel Xeon).", "r²SCAN relaxation of the superlattice (140 atoms): 132 s on 16 vCPUs (Intel Xeon)."]}